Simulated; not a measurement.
{"formula": "CoCr2O4", "space_group": "Fd-3m", "property": "relaxed structure and ground state", "method": {"name": "r²SCAN+U (U = 2.3 eV on Co and 1 eV on Cr)", "program": "dft", "in_general": "The crystal is relaxed with density functional theory in a plane-wave PAW code, using r²SCAN+U, with spin. That is r²SCAN, a meta-GGA functional, with Dudarev's U of 1.4 eV on Ti, 1 eV on V, 1 eV on Cr, 1.7 eV on Mn, 2.5 eV on Fe, 2.3 eV on Co, 2.4 eV on Ni, 2.7 eV on Mo and 3 eV on W. DFT starts from a learned potential's guess (PET-MAD or PET-OMat) where that lies near the starting structure, and from the starting structure too where the guess goes far. A few collinear magnetic orders are tried wherever a moment survives, and the relaxation keeps the starting symmetry unless such an order, or an order of the orbitals, lowers it. All this is at 0 K, for perfectly ordered crystals, without zero-point energy, spin–orbit coupling or long-range dispersion forces. Each U acts on the metal's d orbitals, made orthogonal to its neighbours' orbitals. Shinagawa et al. fitted the values to oxides' enthalpies and cathodes' voltages (2026, arXiv:2611.35542), and we refitted V's and Fe's to measured enthalpies, since theirs act on other orbitals and are too strong on these. With a U the d electrons can settle in several states. So where a magnetic ion's electrons have a choice of orbitals, or a magnet has little or no gap, the DFT code searches for the lowest state within the cell. Where its orbitals have less symmetry than the crystal, the atoms are free to follow. Bonding puts some charge into orbitals that are formally empty, most often under 0.4 of an electron for each orbital and spin, but up to about 0.75 in those that point at the anions around trivalent or tetravalent Mn or Ni. So a d shell's printed occupations add up to more than its ion's count, by about 0.3 for a divalent ion in an oxide, 1 for a trivalent one, 2 for a tetravalent one, and 2 to 4.5 where it is formally empty.", "caveats": ["The reference energies of O₂, F₂, Cl₂ and each metal with a U, and most values of U, were fitted to measured formation enthalpies, which may have included this crystal's."]}, "caution": "Some of these results are doubtful; see the notes after them.", "structure": {"origin_choice": 2, "cell": {"a": 8.351}, "sites": [["Co", "8a", 0.125, 0.125, 0.125], ["Cr", "16d", 0.5, 0.5, 0.5], ["O", "32e", 0.2619, 0.2619, 0.2619]], "relaxed_in": "r²SCAN+U (U = 2.3 eV on Co and 1 eV on Cr)", "starting_structure": "a measured one from the Crystallography Open Database", "before_relaxation": {"space_group": "Fd-3m", "origin_choice": 2, "cell": {"a": 8.335}, "sites": [["Co", "8a", 0.125, 0.125, 0.125], ["Cr", "16d", 0.5, 0.5, 0.5], ["O", "32e", 0.261, 0.261, 0.261]]}}, "values": {"volume_Å3_per_atom": 10.4, "density_g_per_cm3": 5.18, "formation_energy_eV_per_atom": -2.13, "band_gap_eV": 2.66, "least_direct_gap_eV": 2.67, "magnetic_order": "ferrimagnetic", "net_spin_moment_μB_per_formula_unit": 3.0, "largest_atomic_spin_moment_μB": 2.48}, "measured": ["Measured at an unlisted temperature: a = 8.335 Å (Polyhedron, 1986; COD 9013147). The relaxed volume is 0.6% larger. In the measured cell, the relaxed fractional coordinates put every atom within 0.02 Å of its measured place."], "notes_on_the_results": {"notes": ["Relaxed CoCr₂O₄: space group Fd-3m, 14 atoms in the primitive cell, 10.40 Å³ per atom, 5.18 g/cm³", "Neighbours: Co has 4 O at 1.98 Å [CoO₄ tetrahedron]. Cr has 6 O at 1.99 Å [CrO₆ octahedron, angles 84 to 96°]. O has 1 Co at 1.98 Å and 3 Cr at 1.99 Å. The shortest Cr–Cr distance is 2.95 Å, Co–Cr 3.46 Å and Co–Co 3.62 Å.", "Formation energy: −2.130 eV per atom, from Co's fitted energy, Cr's fitted energy and O₂'s fitted energy.", "Magnetism: ferrimagnetic, with a net moment of 3.00 μB per formula unit (μ₀M = 0.480 T). Spins are parallel out to 2.95 Å, and opposed in all of the Co–Cr pairs at 3.46 Å and in none of the Co–Co pairs at 3.62 Å. The moments within atomic spheres, whose radii are about 0.4 of each atom's shortest bond and so grow with it, are Co −2.48, Cr 2.45 μB.", "This is the lowest state found from 11 collinear starts. On the structure relaxed from parallel spins, rougher runs with fewer k-points give the states these energies in meV per Co or Cr atom, by the share of pairs that are opposed: this order (none of Cr–Cr at 2.96 Å, all of Co–Cr at 3.47 Å and none of Co–Co at 3.63 Å), −49; half of Cr–Cr at 2.96 Å, 3/4 of Co–Cr at 3.47 Å and none of Co–Co at 3.63 Å, −45; 2/3 of Cr–Cr at 2.96 Å, half of Co–Cr at 3.47 Å and half of Co–Co at 3.63 Å, −37; parallel, 0. With each relaxed and with the full k-points, this state lies 50 meV per Co or Cr atom below parallel spins. The list leaves out further states, from −37 up.", "Occupations of the d shells' natural orbitals, out of 1 for each spin, with U = 2.3 eV on Co and 1 eV on Cr: Co, majority 1.00 × 2, 0.99 × 3 and minority 0.99 × 2, 0.10 × 3; Cr, majority 0.98 × 3, 0.31 × 2 and minority 0.24 × 2, 0.09 × 3.", "These electrons may settle in several states, and this is the lowest that a search found in this cell.", "Band gap (r²SCAN+U): 2.66 eV, indirect, from a point near k = (0.82, 0.51, 0.16) to a point near k = (0.95, 0, 0). Both edges belong to the majority spin. The least direct gap within one spin is 2.67 eV, at a point near k = (0.95, 0, 0). Here k is in the reciprocal axes of the conventional cell."]}, "run_times": {"this_calculation": ["r²SCAN+U single point, 17 runs: from 7 s to 43 s (both of those: 14 atoms, 4×4×4 k-mesh, spin-polarised, light settings) on 4 vCPUs, summing to 6.0 min.", "r²SCAN+U single point (28 atoms, 32 k-points, spin-polarised, light settings): 19 s on 16 vCPUs (Intel Xeon).", "r²SCAN+U search for the lowest filling of the orbitals, 2 runs (14 atoms, 16 k-points, spin-polarised, light settings): 11 to 23 s each on 4 vCPUs (AMD EPYC).", "r²SCAN+U relaxation, 3 runs (14 atoms, 4×4×4 k-mesh, spin-polarised): from 36 s (4 steps) to 80 s (5 steps) on 4 vCPUs, summing to 2.7 min.", "r²SCAN+U single point with band energies (14 atoms, 7×7×7 k-mesh, bands at 34 k-points, spin-polarised): 7 s on 16 vCPUs (AMD EPYC).", "r²SCAN+U single point with band energies, 2 runs (14 atoms, 7×7×7 k-mesh, spin-polarised): 22 s (bands at 20 k-points) and 38 s (bands at 21 k-points) on 4 vCPUs (AMD EPYC).", "Together these used 48 vCPU-minutes."]}}